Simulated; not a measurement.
{"formula": "LiSr2CuP2", "space_group": "P-6m2", "property": "effective masses", "method": {"name": "r²SCAN without spin–orbit coupling or phonons, as the bare bands' conductivity masses, averaged over each edge's carriers at 300 K", "program": "The DFT code and BoltzTraP2 26.3.1", "known_error": "In our tests against HSE06 with spin–orbit coupling, r²SCAN's mean masses were 8% off for the electrons of 12 semiconductors and 13% off for the holes of nine, which were mostly too light."}, "notes": ["A carrier's mass is the harmonic mean over directions.", "The distance to the next band is the least at one k-point, among the states within 0.1 eV of the edge.", "Spin–orbit coupling splits a degenerate valence top, and can make the holes' density-of-states mass lighter.", "Coordinates of k are in the reciprocal axes of the conventional cell."], "structure": {"cell": {"a": 4.221, "c": 8.291}, "sites": [["Li", "1a", 0, 0, 0], ["Sr", "2h", "1/3", "2/3", 0.2496], ["Cu", "1f", "2/3", "1/3", 0.5], ["P", "1b", 0, 0, 0.5], ["P", "1e", "2/3", "1/3", 0]], "relaxed_in": "r²SCAN", "starting_structure": "a calculated one from the Open Quantum Materials Database"}, "values": {"electron_mass_mₑ": 1.1, "electron_masses_by_direction_mₑ": {"in the ab plane": 0.74, "along c": 8.6}, "electron_density_of_states_mass_mₑ": 4.0, "effective_density_of_conduction_states_at_300_K_per_cm3": 2e+20, "conduction_bottom_at": "near k = (0.5, 0, 0.31)", "distance_to_the_next_conduction_band_eV": 0.0, "hole_mass_mₑ": 0.34, "hole_masses_by_direction_mₑ": {"in the ab plane": 0.24, "along c": 1.6}, "hole_density_of_states_mass_mₑ": 0.68, "effective_density_of_valence_states_at_300_K_per_cm3": 1.4e+19, "valence_top_at": "Γ", "distance_to_the_next_valence_band_eV": 0.0}, "ground_state": {"method": "r²SCAN", "program": "dft", "energy_above_hull_meV_per_atom": 20, "magnetic_order": "none"}, "notes_on_the_results": {"notes": ["Two bands meet at the valence top, to within 5 meV.", "The remaining notes are on the crystal's structure and ground state.", "At its size, the gap in r²SCAN is typically 20 to 40% too narrow, by our tests, and can be under half the real one."]}, "run_times": {"this_property": ["r²SCAN single point with band energies, 5 runs (6 atoms, 256 k-points): from 11 s (bands at 42 k-points) to 20 s (bands at 242 k-points) on 4 vCPUs (Intel Xeon), summing to 75 s.", "r²SCAN single point with band energies, 2 runs (6 atoms, 256 k-points, bands at 320 k-points): 10 s each on 16 vCPUs (Intel Xeon).", "BoltzTraP2, band interpolation and Boltzmann transport (6 atoms, 4 bands, 619 irreducible k-points): 35 s on 4 vCPUs (Intel Xeon).", "Together these used 13 vCPU-minutes."]}}